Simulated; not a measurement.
{"formula": "ErSeI", "space_group": "Pmmn", "property": "Raman spectrum", "method": {"name": "harmonic modes at Γ, from force constants by displacements in r²SCAN+rVV10, and Born charges and Raman tensors by perturbation theory in r²SCAN, with Placzek's formula for a powder's areas at 532 nm and 300 K, off resonance", "program": "Our DFT code, with our own scripts for the modes, their symmetries and their areas", "known_error": "In our tests on 40 insulators, half of 110 measured Raman lines were met within 1.4%, and nine in ten within 7%; the line of largest area was the one that is measured strongest in 8 of 10 crystals (whose spectra we took from memory), and no efficiency was set against a measured one."}, "notes": ["Strongest means of largest area. Widths aren't calculated, and a narrow line may stand taller.", "Only a few kinds of bond are examined in naming a mode's motion, so it may also stretch others.", "Our tests of these vibrations against measurement had no crystal with a partly filled 4f shell in the core.", "The values leave out spin–orbit coupling.", "The remaining notes are on the crystal's structure and ground state.", "Er is calculated as trivalent, with its 4f electrons held in the core, so their moment and levels are left out. Its PAW file is pslibrary's, regenerated with an added f projector that was set by agreement with VASP.", "The gap in r²SCAN+rVV10 is usually too narrow, but the 4f levels that are left out, above all Pr's and Tb's, can really lie inside a wide gap, and make the real one narrower still.", "With spin–orbit coupling a gap in r²SCAN+rVV10 is usually too narrow, so it needn't be nearer the real one than the gap without.", "The ground state's values with spin–orbit coupling are our DFT code's without it, plus the changes that VASP finds in r²SCAN, since our DFT code can't add it with our PAW files that hold 4f electrons in the core."], "caution": "Some of these results are doubtful; see the notes after them.", "values": {"lines_allowed_by_symmetry": 9, "strongest_line_cm-1": 134, "strongest_line_percent_of_area": 40, "strongest_line_efficiency_1e-9_per_cm_per_sr": 570, "total_efficiency_1e-9_per_cm_per_sr": 1400, "lines": [{"frequency_cm-1": 52, "symmetry": "B3g", "area_percent_of_strongest": 68, "kinetic_energy_and_motion": "I 99%"}, {"frequency_cm-1": 54, "symmetry": "B2g", "area_percent_of_strongest": "<1", "kinetic_energy_and_motion": "Er 50%, I 42%"}, {"frequency_cm-1": 60, "symmetry": "Ag", "area_percent_of_strongest": 31, "kinetic_energy_and_motion": "I 42%, Er 42%, Se 16%"}, {"frequency_cm-1": 75, "symmetry": "B3g", "area_percent_of_strongest": 9, "kinetic_energy_and_motion": "Er 89%"}, {"frequency_cm-1": 103, "symmetry": "B2g", "area_percent_of_strongest": 2, "kinetic_energy_and_motion": "I 57%, Er 34%"}, {"frequency_cm-1": 134, "symmetry": "Ag", "area_percent_of_strongest": 100, "kinetic_energy_and_motion": "Se 65%, I 34%"}, {"frequency_cm-1": 141, "symmetry": "B2g", "area_percent_of_strongest": "<1", "kinetic_energy_and_motion": "Se 84%, Er 16%; stretches Er–Se"}, {"frequency_cm-1": 164, "symmetry": "Ag", "area_percent_of_strongest": 23, "kinetic_energy_and_motion": "Er 58%, I 23%, Se 19%"}, {"frequency_cm-1": 198, "symmetry": "B3g", "area_percent_of_strongest": 15, "kinetic_energy_and_motion": "Se 90%; stretches Er–Se"}], "optical_modes_by_where_symmetry_allows_them": {"Raman": "3Ag + 3B2g + 3B3g", "infrared": "2B1u + 2B2u + 2B3u"}, "mean_electronic_permittivity": 5.05}, "structure": {"origin_choice": 2, "cell": {"a": 4.162, "b": 5.569, "c": 8.831}, "sites": [["Er", "2a", 0.25, 0.25, 0.1246], ["Se", "2b", 0.25, 0.75, 0.0919], ["I", "2b", 0.25, 0.75, 0.6314]], "relaxed_in": "r²SCAN+rVV10", "starting_structure": "a calculated one from the Materials Project"}, "ground_state": {"method": "r²SCAN+rVV10", "program": "our DFT code", "energy_above_hull_meV_per_atom": 0, "magnetic_order_without_4f_moments": "none"}, "notes_on_the_results": {"notes": ["The line at 52 cm⁻¹ is 68% as strong as the strongest, so the calculation's error could make them change places.", "In the vibration at 134 cm⁻¹, with the largest move of an atom taken as 0.1 Å, the first-order changes of length include −0.01 to +0.06 Å for Er–Se (2.80 to 2.83 Å long, and changing most at 2.83) and +0.05 Å for Er–I (3.00 Å long).", "With a least direct gap of only 2.52 eV in r²SCAN+rVV10, the Raman strengths are rough, and in our test a gap of 1.2 eV gave ZnO the wrong strongest line. They grow fast as a gap narrows, so any error in the gap shows in them, and a laser of 2.33 eV that is near the real gap, or above it, gives other strengths, by resonance.", "A separate calculation of its harmonic spectrum, by frozen waves, found no imaginary mode at its own wavevectors.", "The remaining notes are on the crystal's structure and ground state.", "The ground state's band edges weren't searched for again with spin–orbit coupling, so its gap with that may be too wide."]}, "run_times": {"this_property": ["Our DFT code, r²SCAN+rVV10 finite-difference Γ-point phonons with their ground state (6 atoms, 105 k-points): 2.3 min on 16 vCPUs (Intel Xeon).", "Our DFT code, r²SCAN DFPT permittivity and Born charges with their ground state (6 atoms, 105 k-points, 192-point k-mesh for the field's response in a reduced basis, 720-point k-mesh for the sum of the electric susceptibility): 85 s on 16 vCPUs (AMD EPYC).", "Our DFT code, r²SCAN DFPT Raman tensors and χ⁽²⁾ with their ground state (6 atoms, 72 k-points, 480-point non-uniform k-mesh for the field's response in a reduced basis): 8.7 min on 16 vCPUs (Intel Xeon).", "Together these used 3.3 vCPU-hours."]}}